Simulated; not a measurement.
{"formula": "Ca3CrN4", "space_group": "Pmn2_1", "property": "electric field gradients and quadrupole couplings", "method": {"name": "r²SCAN", "program": "dft", "known_error": "In our tests on 74 crystals, 83 quadrupole couplings of various elements lay typically 10% from the measured ones, and within 25% four times in five, though small ones can be far off."}, "notes": ["The gradients are for atoms at rest. Vzz is the tensor's principal value of largest size. A coupling is the size of eQVzz/h, for the isotope's tabulated quadrupole moment Q (Stone, IAEA, INDC(NDS)-0833, 2021). A site's number counts its element's sites in the structure's order.", "The remaining notes are on the crystal's structure and ground state.", "The gap in r²SCAN is typically 20 to 30% too narrow, by our tests."], "structure": {"cell": {"a": 7.447, "b": 6.472, "c": 5.135}, "sites": [["Ca", "2a", 0, 0.141, 0], ["Ca", "4b", 0.2423, 0.3265, 0.4999], ["Cr", "2a", 0, 0.8202, 0.4475], ["N", "2a", 0, 0.0871, 0.5213], ["N", "2a", 0, 0.8135, 0.1182], ["N", "4b", 0.2023, 0.6924, 0.5313]], "relaxed_in": "r²SCAN", "starting_structure": "a guess, made by putting other elements into a known structure and scaling its cell"}, "values": {"sites": {"Ca1": {"Vzz_1e21_V_per_m2": 0.73, "asymmetry": 0.34, "isotope": "43Ca", "quadrupole_coupling_size_MHz": 0.723, "highest_NQR_line_MHz": 0.153}, "Ca2": {"Vzz_1e21_V_per_m2": -1.7, "asymmetry": 0.8, "isotope": "43Ca", "quadrupole_coupling_size_MHz": 1.68, "highest_NQR_line_MHz": 0.335}, "Cr": {"Vzz_1e21_V_per_m2": 3.59, "asymmetry": 0.5, "isotope": "53Cr", "quadrupole_coupling_size_MHz": 13.0, "highest_NQR_line_MHz": 6.78}, "N1": {"Vzz_1e21_V_per_m2": -1.08, "asymmetry": 0.43, "Vzz_axis": "along a", "isotope": "14N", "quadrupole_coupling_size_MHz": 0.535, "highest_NQR_line_MHz": 0.459}, "N2": {"Vzz_1e21_V_per_m2": -0.94, "asymmetry": 0.69, "Vzz_axis": "along a", "isotope": "14N", "quadrupole_coupling_size_MHz": 0.465, "highest_NQR_line_MHz": 0.43}, "N3": {"Vzz_1e21_V_per_m2": 1.02, "asymmetry": 0.66, "Vzz_axis": "at 34° to its shortest bond (to Cr)", "isotope": "14N", "quadrupole_coupling_size_MHz": 0.504, "highest_NQR_line_MHz": 0.46}}}, "ground_state": {"method": "r²SCAN", "program": "dft", "energy_above_hull_meV_per_atom": 110, "magnetic_order": "none"}, "notes_on_the_results": {"notes": ["By Löwdin's projections, N1's p orbital along the axis of Vzz holds 1.44 electrons, and the two across it 1.38 each on average; N2's p orbital along the axis of Vzz holds 1.39 electrons, and the two across it 1.34 each on average; N3's p orbital along the axis of Vzz holds 1.37 electrons, and the two across it 1.42 each on average. These counts move charge from anions to cations, so they compare only between sites with like neighbours, and to about 0.03 electron. In our tests an imbalance of under 0.2 electron followed the gradient poorly.", "The remaining notes are on the crystal's structure and ground state.", "The crystal lies 110 meV per atom above another structure of this formula, one built by analogy with a form of Sr₃CrN₄, in space group Pbca."]}, "run_times": {"this_property": ["r²SCAN single point with electric field gradients (16 atoms, 160 k-points): 45 s on 4 vCPUs (Intel Xeon).", "r²SCAN single point (16 atoms, 160 k-points): 64 s on 4 vCPUs (Intel Xeon).", "Together these used 7.3 vCPU-minutes."]}}